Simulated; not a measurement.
{"formula": "Y5Si3", "space_group": "I4/mcm", "property": "Bader charges", "method": {"name": "r²SCAN, with Bader's analysis of the density", "program": "our DFT code", "known_error": "In our tests on over 100 crystals, our DFT code's and VASP's mean charges of an element differed by 0.01 e in the median, and by about 0.3 e at most, in perchlorates, where our DFT code's match a calculation with all the electrons."}, "notes": ["Sites are numbered by element in the order of the structure's list, and are given only where an element's atoms differ by 0.05 e or more.", "A Bader charge is not an oxidation state: in a salt it's usually smaller, and in an alloy it also counts how the atoms share the space.", "Our own script averages the atoms' charges, and gives any maximum of the density on a bond between two like atoms of a non-metal or metalloid to those atoms.", "Electrons between the atoms, as in an electride, count as an atom's unless the density has a maximum there.", "The remaining notes are on the crystal's structure and ground state.", "r²SCAN can give a metal moments that are too large, or that the real one lacks, and can choose the wrong order."], "structure": {"cell": {"a": 11.4, "c": 5.974}, "sites": [["Y", "4b", 0, 0.5, 0.25], ["Y", "16k", 0.0818, 0.2116, 0], ["Si", "4a", 0, 0, 0.25], ["Si", "8h", 0.1588, 0.6588, 0]], "relaxed_in": "r²SCAN", "starting_structure": "a calculated one from the Alexandria database"}, "values": {"mean_charges_e": {"Y": 1.35, "Si": -2.24}, "charges_of_unlike_sites_e": {"Y1": 1.14, "Y2": 1.4, "Si1": -2.03, "Si2": -2.35}, "mean_basin_volumes_Å3": {"Y": 18.5, "Si": 33.9}}, "ground_state": {"method": "r²SCAN", "program": "our DFT code", "energy_above_hull_meV_per_atom": 73, "magnetic_order": "ferromagnetic"}, "notes_on_the_results": {"notes": ["The remaining notes are on the crystal's structure and ground state.", "The crystal lies 73 meV per atom above another structure of this formula, one from the Materials Project in space group P6_3/mcm."]}, "run_times": {"this_property": ["Our DFT code, r²SCAN single point with Bader charges (16 atoms, 320 k-points, spin-polarised): 4.5 min on 16 vCPUs (AMD EPYC)."]}}